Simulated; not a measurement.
{"what": "Modifying a surface, as before an etch: added HF, on bare rutile TiO₂(110)", "coverage": "9 HF molecules in the cell, which is 7.8 per nm², or 3/2 for each (1×1) cell of the unreconstructed face", "series": "The coverage changes, through 1, 2, 3, 4, 6 and 9 in the cell.", "method": "Plane-wave PAW DFT in our DFT code, with a smooth cutoff centred on 570 eV, a Γ-centred 2×2 mesh, a dipole correction, and Gaussian smearing of 0.02 eV, extrapolated to zero. Slabs and gases were relaxed in r²SCAN+rVV10. RPBE, rev-vdW-DF2 and HSE06 are single points on the r²SCAN+rVV10 structures and lattice, and of those only rev-vdW-DF2 has dispersion. The cell keeps the untreated lattice, so a modified layer can be strained. Energies have no zero-point, thermal or spin–orbit terms, and none is a barrier. Each slab's energy had a search for lower electronic states, spin-polarised ones included (a lighter one in HSE06). Each gas is the lowest of a few shapes, in each functional's own lowest spin, which needn't be the measured ground state.", "starting_surface": "Ti₃₆H₁₂O₇₈, over 114.8 Å². The slab was cut from the bulk crystal, with 3 trilayers, of which the lowest is held. Its back has split water, which stands in for the crystal below. Binding on this face swings with the number of layers. On the bare slab, split water is bound about 0.1 eV (8%) more strongly than the mean for six and seven layers, and NH₃ within 2% of it. The slab's highest filled level lies in its lower half, about 0.3 eV inside the upper half's gap.", "search": "Basin hopping with short anneals, on the learned potentials PET-MAD-XS and PET-MAD-S (1.6), which have no spin, tried 21,847 structures, with the added atoms on the surface, in its bonds and beneath it. From the lowest, 200 more were tried on another learned potential. The lowest structures with other added elements were also tried here, first on a learned potential. The surface's own atoms could move, but none was added or lost. A structure didn't count if a molecule had come off (but for a hydride that hydrogen bonds hold), if two like added atoms had bonded, if one lay among the held atoms, or if it stood over 6 Å above the starting top. DFT calculated 20 of them and relaxed 17, with PET-MAD-S choosing the optimiser's steps. The lowest in this cell needn't be the real surface's form, nor one that it can reach.", "known_errors": "This surface's values haven't been checked against measurements. On elemental metals, r²SCAN+rVV10 overbound 14 measured adatoms by a mean 12% of their bonds (0.41 eV), and RPBE erred by 5%. Against nine measured enthalpies of reactions among main-group gases, the bare electronic energies were off by a mean 2% (0.16 eV) in r²SCAN+rVV10, 8% in RPBE, 5% in rev-vdW-DF2 and 2% in HSE06. Against four of tungsten's fluorides, which also lack spin–orbit coupling, r²SCAN+rVV10 overbound by a mean 7% (0.9 eV). Removal energies haven't been checked against measurements, and aren't etch rates. They can jump by several eV between coverages, with how well the hole heals. Of about 1,600 whose remaining atoms another calculation also reached, a fifth were over 10% lower with the rest in its lowest known form. RPBE's removal energies can be far below the others'. In one test each on Si, TiN and HfO₂, relaxing the slabs in RPBE at its own volume raised them by 1, 5 and 19% (up to 0.65 eV), which closed under a fifth of that difference. A second search, twice as hard and from another seed, ended over 0.05 eV a cell above or below the first in 3 of 78 plain overlayers, and in 33 of 76 rebuilt layers. Those 33 differed by a median 3% of the mean reaction energy (0.04 eV), and four by over 10%. On the same structures and one k-point, VASP differed from our DFT code by a mean 0.7% in both 173 reaction energies (0.01 eV) and 100 removal energies (0.03 eV). Lower structures can still have been missed. A rebuilt layer's shift of levels depends on the structure that its search ended in, which all the methods share. In 76 such layers a second search moved it by a mean 22% (0.24 eV) in r²SCAN+rVV10, and by up to 2 eV, with a change of sign. It moved 78 plain overlayers' shifts by a mean 4%, and seven of those by 0.05 to 0.5 eV.", "lowest_structure_in_r²SCAN+rVV10": "Back bonds broken in the cell: 6. Added atoms that lie beneath a neighbour, other than H on N, O or a halogen: 0. Still whole: 0 of the 9 HF. Formed, and still on the surface: 3 H₃O⁺.", "reaction_energies_eV (negative is downhill)": [{"reaction": "HF(g) → HF(surface, split or whole)", "mean_from_the_starting_surface": {"r²SCAN+rVV10": -1.28, "RPBE": -0.63, "rev-vdW-DF2": -1.1, "HSE06": -0.99}, "methods_on_its_sign": "they agree", "mean_from_6_to_9_in_the_cell": {"r²SCAN+rVV10": -0.76, "RPBE": -0.22, "rev-vdW-DF2": -0.65, "HSE06": -0.5}}], "taking_off_an_atom": {"about": "The energy to take one atom of the surface into the gas, alone or with ligands from within 5 Å. PET-MAD-S ranked up to 12 unlike atoms that have enough within that reach, mostly with only their own and the nearest others, and DFT relaxed what the easiest of those left behind. That had no further search, so each value is an upper bound on its reaction's energy in this cell. A lone atom was taken from a modified site. Bonds and moves are net changes, since a like atom can drop into the hole. Only these products were tried.", "from_this_surface": [{"leaves_as": "TiF₄(g)", "its_unpaired_electrons_in_r²SCAN+rVV10": 0, "energy_eV": {"r²SCAN+rVV10": 2.2, "RPBE": -0.5, "rev-vdW-DF2": 1.62, "HSE06": 1.16}, "methods_on_the_sign": "they disagree, though the two with dispersion agree", "bonds_cut": {"Ti–O": 6, "Ti–F": 4}, "net_bonds_gained_by_the_rest": {"Ti–O": 3}, "its_ligands": "It had none of its 4 ligands, and took 4 from other atoms.", "atoms_tried": 11, "largest_move_of_the_rest_Å": 3.33}, {"leaves_as": "H₂O(g)", "its_unpaired_electrons_in_r²SCAN+rVV10": 0, "energy_eV": {"r²SCAN+rVV10": 0.85, "RPBE": 0.26, "rev-vdW-DF2": 0.77, "HSE06": 0.58}, "methods_on_the_sign": "they agree", "bonds_cut": {"O–H": 1}, "net_bonds_gained_by_the_rest": {"O–H": 1}, "its_ligands": "It had 2 of its 2 ligands already.", "atoms_tried": 12, "largest_move_of_the_rest_Å": 0.89}]}, "the_modified_layer": {"about": "All in r²SCAN+rVV10, as means over each group. For the surface's own atoms, two numbers are the values before and after the modification. Bonds are judged by distance. A back bond joins two of the starting surface's atoms, other than H and terminal groups, and counts as broken once it's 25% longer or another atom has gone into it. ICOHP (more negative for a stronger covalent bond, and not a bond energy) and the bond order ICOBI come from our DFT code's own, still provisional projection, and compare only between bonds of the same elements. Bader's charges are left out where their basins are in doubt. Löwdin's depend on the projection, and show only trends.", "added_atoms": [{"atoms": "6 F, bonded to 1 Ti", "height_over_those_Å": 1.89, "Bader_charge_e": -0.7, "Löwdin_charge_e": -0.47, "F–Ti": {"length_Å": 1.893, "range_Å": [1.84, 1.95], "ICOHP_eV": -4.41, "ICOBI": 0.58}}, {"atoms": "3 F, bonded to 2 Ti", "height_over_those_Å": 1.31, "Bader_charge_e": -0.74, "Löwdin_charge_e": -0.5, "F–Ti": {"length_Å": 2.019, "range_Å": [1.96, 2.08], "ICOHP_eV": -3.02, "ICOBI": 0.35}}, {"atoms": "9 H, bonded to 1 O", "height_over_those_Å": -0.43, "Bader_charge_e": 0.68, "Löwdin_charge_e": 0.43, "H–O": {"length_Å": 1.021, "range_Å": [0.98, 1.09], "ICOHP_eV": -8.23, "ICOBI": 0.65}}], "lowest_and_highest_added_atom_over_the_starting_top_Å": [-0.06, 1.43], "mean_distance_to_the_nearest_like_added_atom_Å": {"F": 2.92, "H": 1.59}, "the_surface's_atoms": [{"atoms": "3 lifted O, bonded to 3 H of the added atoms", "rise_Å": 1.76, "Bader_charge_e": [-1.04, -1.21], "change_of_Löwdin_charge_e": 0.05, "back_bonds_an_atom": {"before": 2.0, "kept": 0.0, "broken": 2.0}}, {"atoms": "10 Ti, bonded to 1 F of the added atoms", "rise_Å": -0.01, "Bader_charge_e": [2.33, 2.39], "change_of_Löwdin_charge_e": 0.03, "back_bonds_an_atom": {"before": 5.4, "kept": 5.0, "broken": 0.4}, "kept_back_bonds": {"to": "O", "length_Å": [1.951, 1.95], "ICOHP_eV": [-4.34, -4.27], "ICOBI": [0.654, 0.629]}}, {"atoms": "1 Ti, bonded to 2 F of the added atoms", "rise_Å": -0.37, "Bader_charge_e": [2.34, 2.4], "change_of_Löwdin_charge_e": 0.08, "back_bonds_an_atom": {"before": 6.0, "kept": 4.0, "broken": 2.0}, "kept_back_bonds": {"to": "O", "length_Å": [2.059, 1.904], "ICOHP_eV": [-3.21, -4.83], "ICOBI": [0.433, 0.73]}}], "broken_back_bonds_in_the_cell": 6, "held_by_hydrogen_bonds_alone": {"H₃O⁺": 3}}, "levels_eV": {"about": "The edges are the highest filled and lowest empty levels on the mesh, from the vacuum over the top face. The whole slab's are often states of its untreated back, so the upper half's take only levels with a third or more of their weight above about the starting slab's middle, and can jump by 1 eV or more as a level crosses that share. They are a thin slab's, which may be surface states, and aren't the bulk's ionisation energy or electron affinity.", "edges": {"r²SCAN+rVV10": {"before": {"whole_slab": [-7.53, -5.29], "upper_half": [-7.93, -5.29]}, "after": {"whole_slab": [-7.39, -5.2], "upper_half": [-7.39, -5.0]}}, "HSE06": {"before": {"whole_slab": [-8.27, -4.87], "upper_half": [-8.65, -4.87]}, "after": {"whole_slab": [-8.17, -4.83], "upper_half": [-8.17, -4.62]}}}, "rise_of_the_vacuum_level_over_the_held_atoms'_potential": {"r²SCAN+rVV10": -0.02, "RPBE": -0.01, "rev-vdW-DF2": -0.04, "HSE06": 0.02}}, "other_structures": {"others_that_r²SCAN+rVV10_relaxed_to_within_0.01_to_0.2_eV_a_cell": 5, "some_with_other_sites_or_bonds (which needn't be the next lowest)": [{"r²SCAN+rVV10_energy_above_this_one_eV_a_cell": 0.11, "added_atoms": "8 H bonded to 1 O; 5 F bonded to 2 Ti; 3 F bonded to 1 Ti; 1 F bonded to 1 H; 1 H bonded to 1 F. Broken bonds of the surface's own: 9. New ones: 2."}, {"r²SCAN+rVV10_energy_above_this_one_eV_a_cell": 1.38, "added_atoms": "6 F bonded to 1 Ti; 6 H bonded to 1 O; 3 F bonded to 1 H; 3 H bonded to 1 F. Broken bonds of the surface's own: 0."}]}, "structure": {"about": "Relaxed in r²SCAN+rVV10, in Cartesian Å, and without its 84 deepest atoms.", "cell": [[10.972, 0.0, 0.0], [3.312, 10.46, 0.0], [0.0, 0.0, 30.0]], "added": ["H 7.24 3.52 13.51", "H 4.86 9.90 13.51", "H 11.97 7.18 13.50", "H 5.72 3.12 13.44", "H 2.42 0.76 13.41", "H 10.47 6.63 13.40", "H 11.72 5.60 13.40", "H 6.45 9.78 13.33", "H 6.83 1.98 13.25", "F 7.26 5.06 12.71", "F 3.43 10.30 12.70", "F 12.05 8.58 12.69", "F 9.46 6.94 12.68", "F 4.69 3.51 12.68", "F 2.39 1.84 12.67", "F 9.04 2.63 12.05", "F 5.23 7.87 12.02", "F 2.84 6.11 12.02"], "others": ["O 11.44 6.42 13.86", "O 5.73 10.24 13.84", "O 6.65 2.79 13.82", "O 7.58 9.57 12.06", "O 6.73 0.92 12.04", "O 11.47 4.38 12.01", "Ti 5.52 0.01 11.02", "Ti 7.17 5.20 10.88", "Ti 0.02 0.01 10.87", "Ti 10.31 3.52 10.86", "O 10.00 8.86 10.84", "Ti 11.94 8.68 10.84", "O 9.07 0.14 10.83", "O 11.40 1.88 10.83", "O 5.22 5.40 10.82", "O 7.58 7.10 10.81", "O 4.34 1.59 10.80", "O 5.29 10.31 10.79", "O 11.48 6.80 10.79", "O 6.71 3.31 10.79", "O 9.11 5.05 10.78", "Ti 12.60 5.14 10.76", "Ti 4.77 3.51 10.76", "O 2.91 8.53 10.75", "Ti 6.56 8.76 10.75", "O 2.84 3.66 10.75", "Ti 9.53 6.99 10.73", "Ti 2.41 1.72 10.73", "Ti 7.83 1.66 10.67", "Ti 4.06 6.99 10.64", "O 7.65 9.57 9.51", "O 6.69 0.83 9.51", "O 9.09 2.60 9.51", "O 11.45 4.32 9.51", "O 2.89 6.10 9.49", "O 5.24 7.82 9.49", "O 9.53 6.98 8.83", "O 11.92 8.71 8.83", "O 3.34 10.45 8.83", "O 2.39 1.75 8.82", "O 7.16 5.22 8.82", "O 4.77 3.49 8.82"]}, "run_times": ["r²SCAN+rVV10 relaxation of the starting surface in our DFT code, with other functionals' single points (126 atoms): 2,396 s on 16 vCPUs (Intel Xeon).", "r²SCAN+rVV10 relaxations of a gas in our DFT code, with other functionals' single points, 3 runs (2 to 5 atoms): 167 to 1,851 s each on 8 vCPUs (AMD EPYC).", "relaxations with the treatment undone, on the learned potential PET-MAD-S (1.6): 32 s on 16 vCPUs (Intel Xeon).", "HSE06 single points in our DFT code, from r²SCAN+rVV10's states, 2 runs (126 to 144 atoms): 1,237 to 2,336 s each on 32 vCPUs (Intel Xeon).", "basin hopping on the learned potentials PET-MAD-XS and PET-MAD-S (1.6), 2 runs (144 atoms): 4,602 to 4,989 s each on 16 vCPUs (AMD EPYC).", "random changes to structures, with no calculation: 9 s on 4 vCPUs (AMD EPYC).", "relaxations with a learned potential, and not DFT, 4 runs (144 atoms): 2 to 38 s each on one shared H100.", "r²SCAN+rVV10 relaxations of a coverage's candidates in our DFT code, with other functionals' single points (144 atoms): 9,316 s on 16 vCPUs (AMD EPYC 9755).", "r²SCAN+rVV10 relaxations of the surfaces that products leave behind, in our DFT code, with other functionals' single points (141 atoms): 1,942 s on 16 vCPUs (AMD EPYC)."]}